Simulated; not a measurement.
{"formula": "Tl2HgSnTe4", "space_group": "I-42m", "property": "electronic permittivity and Born charges", "method": {"name": "HSE06 perturbation theory, with the ions held, on the structure from r²SCAN+rVV10", "program": "dft", "known_error": "In our tests of HSE06 on 19 crystals without moments, the electronic permittivity was typically 2% from the measured one, and at worst 35% too low."}, "notes": ["Those differ slightly, which adds to the error of any difference between the runs, and can by itself fail a check.", "The structure's stability wasn't tested in HSE06.", "The values leave out spin–orbit coupling."], "caution": "Some of these results are doubtful; see the notes after them.", "structure": {"cell": {"a": 8.491, "c": 7.223}, "sites": [["Tl", "4c", 0, 0.5, 0], ["Hg", "2a", 0, 0, 0], ["Sn", "2b", 0, 0, 0.5], ["Te", "8i", 0.1819, 0.1819, 0.2606]], "relaxed_in": "r²SCAN+rVV10", "starting_structure": "a measured one from the Crystallography Open Database"}, "values": {"electronic_permittivity": null, "refractive_index": null, "principal_refractive_indices": null, "birefringence": null, "reflectance_below_the_gap": null, "electronic_polarisability_Å3_per_formula_unit": null, "electronic_permittivity_tensor": null, "born_charges_e": null}, "ground_state": {"method": "r²SCAN+rVV10", "program": "dft", "energy_above_hull_meV_per_atom": 0, "magnetic_order": "none"}, "notes_on_the_results": {"notes": ["The numbers that follow are only as calculated, and are too unsure to count as results. The response to a field didn't converge with the k-points of our usual mesh, and no finer one was run.", "Electronic permittivity ε∞, with the ions held: 10.44 in the plane of a and b and 11.91 along c, with a mean of 10.93. Well below the gap and above the vibrations, the mean gives a refractive index of 3.306, and the birefringence is 0.221, with the higher index for a field along c.", "Born charges in e, as means over directions: Tl +2.50 (principal values +2.13, +2.49 and +2.88), Hg +2.84 (principal values +2.30, +2.30 and +3.93), Sn +2.94 (principal values +2.36, +2.36 and +4.10), Te −2.70 (principal values −3.22, −2.56 and −2.31).", "Where the gap without exact exchange is narrow or closed, as it is here, HSE06's electronic permittivity can be far off.", "The remaining notes are on the crystal's structure and ground state.", "In r²SCAN+rVV10, a gap as narrow as this crystal's is often half the real one, or less."]}, "run_times": {"this_property": ["HSE06 single point (8 atoms, 3×3×3 k-mesh): 16 s on 16 vCPUs (AMD EPYC).", "HSE06 DFPT permittivity and Born charges with their ground state (8 atoms, 3×3×3 k-mesh): 8.3 min on 16 vCPUs (AMD EPYC).", "r²SCAN DFPT permittivity and Born charges with their ground state (8 atoms, 3×3×3 k-mesh): 2.3 min on 4 vCPUs (AMD EPYC).", "r²SCAN DFPT permittivity and Born charges with their ground state (8 atoms, 144 k-points, 504-point k-mesh for the density and further k-points of its own for the field's response): 35 min on 4 vCPUs (AMD EPYC 7R43).", "Together these used 4.8 vCPU-hours."]}}